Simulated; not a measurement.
{"formula": "Sc6As3Se2S", "space_group": "C2/m", "property": "electric field gradients and quadrupole couplings", "method": {"name": "r²SCAN", "program": "dft", "known_error": "In our tests on 74 crystals, 83 quadrupole couplings of various elements lay typically 10% from the measured ones, and within 25% four times in five, though small ones can be far off."}, "notes": ["The gradients are for atoms at rest. Vzz is the tensor's principal value of largest size. A coupling is the size of eQVzz/h, for the isotope's tabulated quadrupole moment Q (Stone, IAEA, INDC(NDS)-0833, 2021). A site's number counts its element's sites in the structure's order."], "caution": "Some of these results are doubtful; see the notes after them.", "structure": {"cell": {"a": 16.755, "b": 3.836, "c": 7.693, "beta": 103.33}, "sites": [["Sc", "4i", 0.163, 0, 0.0919], ["Sc", "4i", 0.1651, 0, 0.5739], ["Sc", "4i", 0.4966, 0, 0.7474], ["As", "2a", 0, 0, 0], ["As", "4i", 0.3321, 0, 0.6653], ["Se", "4i", 0.3337, 0, 0.1663], ["S", "2c", 0, 0, 0.5]], "relaxed_in": "r²SCAN", "starting_structure": "a calculated one from the Alexandria database"}, "values": {"sites": {"Sc1": {"Vzz_1e21_V_per_m2": 0.22, "asymmetry": 0.19, "isotope": "45Sc", "quadrupole_coupling_size_MHz": 1.18, "highest_NQR_line_MHz": 0.252}, "Sc2": {"Vzz_1e21_V_per_m2": 0.43, "asymmetry": 0.36, "isotope": "45Sc", "quadrupole_coupling_size_MHz": 2.3, "highest_NQR_line_MHz": 0.486}, "Sc3": {"Vzz_1e21_V_per_m2": -0.45, "asymmetry": 0.37, "isotope": "45Sc", "quadrupole_coupling_size_MHz": 2.38, "highest_NQR_line_MHz": 0.502}, "As1": {"Vzz_1e21_V_per_m2": -2.1, "asymmetry": 0.3, "Vzz_axis": "towards a neighbouring Sc", "isotope": "75As", "quadrupole_coupling_size_MHz": 15.8, "highest_NQR_line_MHz": 8.03}, "As2": {"Vzz_1e21_V_per_m2": 1.25, "asymmetry": 0.25, "Vzz_axis": "along a (towards a neighbouring Sc)", "isotope": "75As", "quadrupole_coupling_size_MHz": 9.41, "highest_NQR_line_MHz": 4.75}, "Se": {"Vzz_1e21_V_per_m2": 0.83, "asymmetry": 0.97}, "S": {"Vzz_1e21_V_per_m2": 0.54, "asymmetry": 0.53, "isotope": "33S", "quadrupole_coupling_size_MHz": 0.904, "highest_NQR_line_MHz": 0.473}}}, "ground_state": {"method": "r²SCAN", "program": "dft", "energy_above_hull_meV_per_atom": 13, "magnetic_order": "none"}, "notes_on_the_results": {"notes": ["By Löwdin's projections, As1's p orbital along the axis of Vzz holds 1.40 electrons, and the two across it 1.39 each on average; As2's p orbital along the axis of Vzz holds 1.39 electrons, and the two across it 1.39 each on average. These counts move charge from anions to cations, so they compare only between sites with like neighbours, and to about 0.03 electron. In our tests an imbalance of under 0.2 electron followed the gradient poorly.", "At Sc1, Sc2, Sc3, Se and S, a coarser mesh of k-points may change the gradient by up to a quarter, or by 0.04 × 10²¹ V/m² where it is small.", "Where the asymmetry is near 1, Vzz's sign and axis say little."]}, "run_times": {"this_property": ["r²SCAN single point with electric field gradients, 2 runs (12 atoms): 15 s (392 k-points) and 30 s (972 k-points) on 16 vCPUs (AMD EPYC).", "r²SCAN single point (12 atoms, 392 k-points): 19 s on 16 vCPUs (AMD EPYC).", "Together these used 17 vCPU-minutes."]}}